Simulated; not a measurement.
{"material": "amorphous Sm₂O₃ on GaN", "family": "amorphous insulators on GaN and silicon carbide", "design": {"channel": "GaN", "host": "Sm", "guest": null, "share": 0.1, "nitrogen": 0}, "what": "one cell of amorphous Sm₂O₃", "formula": "Sm38O57", "method": "Quenched from the melt with the learned potential PET-MAD, which also gave the vibrations, and relaxed with its cell in r²SCAN (our DFT code). The gap with vibrations is from one snapshot, so its difference from the gap at rest is noisy. A gap is at Γ. It passes over one filled level for every 20 anions, and up to as many empty ones that are spread over fewer than ten atoms. The optical permittivity is from r²SCAN in VASP.", "check_against_measurements": {"summary": "Barriers for holes were compared with 18 photoemission values from three groups, mostly of simple oxides on GaN. A change of insulator within one group's values was 0.63 eV off, against 1.03 eV for predicting no change, but among the metal oxides alone it was hardly better than predicting no change. Barriers for electrons failed the same check (1.6 eV off, no better than no change), and oxynitrides, the interface's own dipole and the other properties are unchecked.", "properties": {"barrier for holes": {"bar": "missed, with an error in a change of 0.63 eV, where 0.5 was allowed and predicting no change gives 1.03", "least_change_taken_as_resolved": "0.65 eV"}}, "failed": {"barrier for electrons": "an error in a change of 1.63 eV, against a bar of 0.50 and 1.60 for predicting no change"}}, "known_limit": "Against 12 measured cases on GaN and SiC, ten of this method's conduction edges were within about 0.8 eV, as often high as low. MgO's was about 3 eV too low, and that of an oxide of Al and Ti 1.5 eV too high. So a change in the barrier for electrons between insulators was no better than predicting none. Where our DFT code holds a lanthanide's 4f shell in the core, it uses pslibrary's PAW files with an added f projector. That projector was set by agreement with VASP, so a repeat in VASP isn't wholly independent.", "caveats": ["The learned potential treated Sm as Y. DFT has Sm with its 4f shell in the core, so the edges leave out any 4f levels.", "By our own rule, a cell is partly crystallised if its cations' strongest Bragg peak is over half a perfect crystal's. Glassy ones have 0.15 to 0.4 of it, and some lie between.", "The hybrid's gaps of these glasses can miss those of real films by about 2 eV either way. Silica's is 9.9 eV against a measured 8.9 (Afanas'ev and Stesmans, 2000), and MgO's barriers on GaN are 2.3 eV for holes and 0.1 for electrons, against a measured 1.2 and 2.8 (Supardan and colleagues, 2019)."], "quench_ps": 13.8, "partly_crystallised": true, "density_g_cm3": 6.952, "optical_permittivity_zz": 4.038, "gap_ev": {"r2scan": 3.273, "hse06": 4.271, "dielectric_dependent_pbe0": 4.986, "dielectric_dependent_pbe0_with_vibrations": 5.014}, "cations": {"Sm": {"anions_around": 6.026, "median_bond_angstrom": 2.358}}, "largest_force_left_ev_angstrom": 0.014, "structure_from_learned_potential": {"lattice_angstrom": [[11.323, 0.0, 0.0], [0.0, 11.323, 0.0], [0.0, 0.0, 11.323]], "sites_fractional": [["O", 0.9903, 0.3759, 0.9198], ["Sm", 0.8701, 0.7993, 0.5075], ["Sm", 0.4594, 0.0318, 0.019], ["O", 0.7826, 0.9442, 0.8789], ["Sm", 0.2501, 0.1359, 0.7852], ["Sm", 0.3784, 0.8083, 0.2424], ["O", 0.7799, 0.4749, 0.876], ["O", 0.2513, 0.4477, 0.1628], ["Sm", 0.9326, 0.0077, 0.7597], ["O", 0.5368, 0.4993, 0.9072], ["Sm", 0.8265, 0.6257, 0.2663], ["Sm", 0.4716, 0.0012, 0.5034], ["Sm", 0.7734, 0.0946, 0.0007], ["O", 0.4101, 0.6358, 0.1231], ["O", 0.2021, 0.2937, 0.4219], ["Sm", 0.6733, 0.8516, 0.7512], ["O", 0.9973, 0.3899, 0.6673], ["Sm", 0.7143, 0.9225, 0.2497], ["Sm", 0.7559, 0.0917, 0.5087], ["O", 0.9754, 0.5277, 0.1747], ["O", 0.543, 0.7191, 0.827], ["O", 0.7179, 0.5807, 0.096], ["O", 0.1023, 0.0724, 0.6685], ["O", 0.1136, 0.0394, 0.1342], ["Sm", 0.9969, 0.9401, 0.2719], ["O", 0.4241, 0.199, 0.895], ["Sm", 0.6626, 0.3913, 0.0182], ["Sm", 0.1575, 0.9058, 0.0059], ["Sm", 0.4056, 0.5016, 0.2701], ["O", 0.0753, 0.0824, 0.4038], ["O", 0.8018, 0.9327, 0.6279], ["Sm", 0.8883, 0.499, 0.5457], ["O", 0.351, 0.032, 0.6527], ["Sm", 0.8564, 0.308, 0.7851], ["Sm", 0.1814, 0.9637, 0.5274], ["O", 0.5393, 0.9813, 0.835], ["Sm", 0.2277, 0.6091, 0.0453], ["O", 0.2332, 0.8026, 0.63], ["O", 0.9295, 0.1441, 0.8911], ["Sm", 0.9159, 0.532, 0.9981], ["O", 0.4477, 0.6782, 0.3606], ["O", 0.8735, 0.8033, 0.2029], ["O", 0.3703, 0.1561, 0.1584], ["O", 0.5126, 0.368, 0.1455], ["Sm", 0.5889, 0.6787, 0.4915], ["Sm", 0.5413, 0.2026, 0.2576], ["O", 0.1909, 0.2494, 0.9317], ["O", 0.8757, 0.1691, 0.636], ["O", 0.0605, 0.8368, 0.4391], ["O", 0.741, 0.4007, 0.6471], ["O", 0.844, 0.9699, 0.3922], ["Sm", 0.2079, 0.1521, 0.2812], ["O", 0.7121, 0.5237, 0.4238], ["Sm", 0.3844, 0.8663, 0.7607], ["Sm", 0.5577, 0.1597, 0.7708], ["O", 0.9748, 0.6016, 0.4046], ["O", 0.7323, 0.6849, 0.639], ["O", 0.5229, 0.8592, 0.1195], ["O", 0.526, 0.8459, 0.6018], ["O", 0.3008, 0.979, 0.9087], ["O", 0.7081, 0.2426, 0.3709], ["O", 0.2432, 0.5349, 0.402], ["O", 0.6149, 0.0994, 0.112], ["Sm", 0.0331, 0.2237, 0.0307], ["Sm", 0.8728, 0.2406, 0.2674], ["O", 0.9486, 0.3506, 0.4216], ["Sm", 0.3131, 0.4074, 0.5355], ["Sm", 0.142, 0.6686, 0.5018], ["Sm", 0.5628, 0.6788, 0.0237], ["O", 0.8208, 0.2975, 0.0938], ["Sm", 0.3499, 0.3247, 0.0272], ["O", 0.0498, 0.8798, 0.8516], ["O", 0.2108, 0.7832, 0.1445], ["O", 0.2892, 0.7257, 0.8745], ["Sm", 0.3888, 0.5759, 0.7892], ["O", 0.4992, 0.5075, 0.6216], ["O", 0.5927, 0.0275, 0.3596], ["Sm", 0.056, 0.2357, 0.5501], ["O", 0.5816, 0.1596, 0.5802], ["O", 0.861, 0.0621, 0.1752], ["O", 0.0643, 0.2696, 0.213], ["Sm", 0.1117, 0.7203, 0.7709], ["O", 0.717, 0.7653, 0.3804], ["O", 0.2919, 0.4737, 0.9142], ["Sm", 0.0932, 0.4416, 0.3041], ["O", 0.2319, 0.2942, 0.6736], ["O", 0.3204, 0.971, 0.3793], ["Sm", 0.139, 0.4161, 0.8034], ["O", 0.4571, 0.3539, 0.3982], ["O", 0.6904, 0.2361, 0.8802], ["Sm", 0.6581, 0.542, 0.7507], ["O", 0.228, 0.5492, 0.67], ["O", 0.9887, 0.674, 0.6275], ["Sm", 0.6239, 0.3674, 0.4966], ["O", 0.073, 0.6038, 0.918]]}, "structure_after_r2scan": {"lattice_angstrom": [[11.639, 0.642, -0.127], [0.642, 11.87, -0.196], [-0.127, -0.196, 11.493]], "sites_fractional": [["O", 0.9842, 0.3873, 0.9209], ["Sm", 0.8824, 0.8014, 0.4857], ["Sm", 0.4591, 0.0242, 0.0217], ["O", 0.7523, 0.0095, 0.8422], ["Sm", 0.2623, 0.1367, 0.7825], ["Sm", 0.3586, 0.8069, 0.2459], ["O", 0.7712, 0.4809, 0.8797], ["O", 0.2507, 0.4523, 0.1649], ["Sm", 0.9318, 0.021, 0.7501], ["O", 0.531, 0.5099, 0.915], ["Sm", 0.8259, 0.6244, 0.2626], ["Sm", 0.472, 0.006, 0.5041], ["Sm", 0.7872, 0.1128, 0.012], ["O", 0.3937, 0.6366, 0.1292], ["O", 0.2081, 0.281, 0.4252], ["Sm", 0.6788, 0.8503, 0.7418], ["O", 0.9917, 0.3919, 0.6715], ["Sm", 0.7239, 0.93, 0.2419], ["Sm", 0.7486, 0.0885, 0.5087], ["O", 0.9787, 0.5268, 0.1618], ["O", 0.5368, 0.7191, 0.8195], ["O", 0.7112, 0.5928, 0.0957], ["O", 0.103, 0.0771, 0.6697], ["O", 0.1243, 0.0409, 0.1314], ["Sm", 0.0142, 0.9215, 0.2578], ["O", 0.4307, 0.1852, 0.8953], ["Sm", 0.6688, 0.403, 0.0293], ["Sm", 0.1645, 0.9066, 0.9958], ["Sm", 0.4021, 0.5015, 0.276], ["O", 0.0648, 0.0871, 0.3941], ["O", 0.8083, 0.9244, 0.623], ["Sm", 0.8872, 0.5146, 0.5537], ["O", 0.3388, 0.0108, 0.6424], ["Sm", 0.8541, 0.3147, 0.7849], ["Sm", 0.1806, 0.9578, 0.5272], ["O", 0.5318, 0.9606, 0.8381], ["Sm", 0.2113, 0.6092, 0.0545], ["O", 0.2311, 0.7933, 0.6352], ["O", 0.9386, 0.1502, 0.8944], ["Sm", 0.9078, 0.5542, 0.9876], ["O", 0.4334, 0.678, 0.37], ["O", 0.8812, 0.7927, 0.2094], ["O", 0.3772, 0.1641, 0.1604], ["O", 0.5176, 0.3668, 0.1458], ["Sm", 0.5966, 0.6919, 0.4792], ["Sm", 0.549, 0.2034, 0.2584], ["O", 0.196, 0.2618, 0.9288], ["O", 0.8682, 0.1734, 0.6324], ["O", 0.0715, 0.8304, 0.4324], ["O", 0.7484, 0.4126, 0.6405], ["O", 0.8508, 0.9668, 0.3877], ["Sm", 0.2162, 0.1392, 0.281], ["O", 0.7116, 0.5312, 0.4135], ["Sm", 0.3859, 0.8574, 0.7601], ["Sm", 0.5897, 0.1359, 0.7925], ["O", 0.9757, 0.6001, 0.404], ["O", 0.7327, 0.6721, 0.6383], ["O", 0.488, 0.8552, 0.1189], ["O", 0.5401, 0.8519, 0.5981], ["O", 0.2993, 0.9792, 0.903], ["O", 0.7182, 0.236, 0.3756], ["O", 0.2473, 0.515, 0.4059], ["O", 0.6252, 0.0748, 0.1104], ["Sm", 0.0406, 0.2388, 0.0289], ["Sm", 0.8975, 0.2169, 0.2875], ["O", 0.9512, 0.3586, 0.4224], ["Sm", 0.322, 0.3887, 0.539], ["Sm", 0.1525, 0.6607, 0.5049], ["Sm", 0.5396, 0.6799, 0.0222], ["O", 0.8264, 0.281, 0.112], ["Sm", 0.3564, 0.3231, 0.0275], ["O", 0.0313, 0.883, 0.8598], ["O", 0.182, 0.7913, 0.1539], ["O", 0.2789, 0.7291, 0.8875], ["Sm", 0.3771, 0.5707, 0.792], ["O", 0.4937, 0.4895, 0.6285], ["O", 0.597, 0.0369, 0.3631], ["Sm", 0.0613, 0.2399, 0.5512], ["O", 0.5739, 0.1374, 0.5996], ["O", 0.8704, 0.0433, 0.1769], ["O", 0.07, 0.2685, 0.2171], ["Sm", 0.1042, 0.7247, 0.7721], ["O", 0.7146, 0.7732, 0.3727], ["O", 0.2906, 0.4753, 0.9173], ["Sm", 0.0921, 0.437, 0.3057], ["O", 0.2291, 0.2901, 0.6714], ["O", 0.3151, 0.9701, 0.3772], ["Sm", 0.1359, 0.4194, 0.8058], ["O", 0.4664, 0.3483, 0.3962], ["O", 0.6927, 0.2582, 0.8924], ["Sm", 0.6445, 0.5468, 0.7494], ["O", 0.2224, 0.5416, 0.6699], ["O", 0.9917, 0.6813, 0.6214], ["Sm", 0.6373, 0.3838, 0.4873], ["O", 0.0666, 0.6046, 0.9082]]}, "run_times": ["r²SCAN and HSE06 on the channel's crystal in our DFT code (4 atoms): 11 s on 16 vCPUs (Intel Xeon).", "melt, quench and vibrations of the glass with PET-MAD, 6 runs (95 atoms): 1,280 to 1,773 s each on 4 vCPUs (AMD EPYC).", "r²SCAN relaxation of the glass in our DFT code, 6 runs (95 atoms): 160 to 521 s each on 16 vCPUs (AMD EPYC, Intel Xeon).", "levels of the glass in our DFT code, once with HSE06 and twice with dielectric-dependent PBE0, 6 runs (95 atoms): 225 to 435 s each on 16 vCPUs (AMD EPYC, Intel Xeon).", "melt and quench of the insulator on the channel with PET-MAD, 10 runs (277 atoms): 1,149 to 1,842 s each on 16 vCPUs (AMD EPYC).", "r²SCAN relaxation of the stack in our DFT code, 10 runs (367 atoms): 485 to 1,009 s each on 16 vCPUs (AMD EPYC, Intel Xeon)."]}